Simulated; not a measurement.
{"formula": "AuSb2S2", "space_group": "P2_1/m", "property": "optical response and colour of a metal", "method": {"name": "r²SCAN+rVV10", "program": "dft", "known_error": "In our tests on 21 metals, its reflectance near 633 nm missed the measured one by 4 percentage points in the median, but by 19 to 28 in copper, TiN and AuAl₂, and in an earlier test by 38 in VN."}, "notes": ["The spectrum is that of independent particles, without local fields or spin–orbit coupling. The free electrons' damping isn't calculated, but taken as 0.1 eV. The transitions between bands are smeared by 0.1 eV, and their lifetimes, which would smooth peaks and dips, are left out.", "A reflectance is a flat surface's at normal incidence, and the colour is that of its mirror reflection in daylight. They and ε are means over polarisations. The film is free-standing and has that mean ε, and the sunlight is AM1.5G. The sphere is far smaller than the wavelength, and a value for a range is a mean over photon energy. The dip is the lowest clear local minimum from 390 to 750 nm, and its place is only rough.", "r²SCAN+rVV10 puts the filled d bands of Au too high, so any transitions from them begin too low, in a true metal by some tenths of an eV. Local fields would change ε most for light polarised perpendicular to its layers.", "The lowest plasmon is taken as the first energy at which ε₁ rises through zero with an ε₂ under 2, or under 5 if that zero is sharp. The strongest peak of energy loss can lie far higher."], "values": {"unscreened_plasma_energy_of_free_electrons_eV": 2.53, "least_unscreened_plasma_energy_over_polarisations_eV": 0.68, "polarisation_of_plasmon_and_onset": "in the direction in which the crystal conducts best", "lowest_plasmon_eV": 0.73, "interband_onset_eV": null, "width_of_clear_window_above_plasmon_eV": 0.0, "reflectance_percent": {"450 nm": 39, "550 nm": 39, "633 nm": 40, "650 nm": 41}, "permittivity_at_633_nm": {"ε1": 8.1, "ε2": 10}, "dip_in_reflectance": {"wavelength_nm": 600, "reflectance_percent": 38}, "interband_ε2": {"0.5 eV": 1.6, "0.75 eV": 0.92, "1 eV": 4.3, "1.25 eV": 17, "1.5 eV": 16, "2 eV": 9.8, "3 eV": 14, "5 eV": 8.8}, "colour_CIELAB": {"L*": 69, "a*": 0, "b*": -1, "C*": 1}, "sunlight_absorbed_by_an_opaque_piece_percent": 58, "daylight_through_a_10_nm_film_percent": 37, "width_of_hyperbolic_range_eV": 0.38, "absorption_of_a_small_sphere_in_water_um2_per_um3": {"400 to 700 nm": 9.8, "700 to 1350 nm": 2.9}, "mean_interband_ε2_from_800_to_2500_nm": 7.9}, "structure": {"cell": {"a": 5.853, "b": 3.929, "c": 11.334, "beta": 88.09}, "sites": [["Au", "2e", 0.0506, 0.25, 0.0742], ["Sb", "2e", 0.6516, 0.25, 0.3732], ["Sb", "2e", 0.892, 0.25, 0.7755], ["S", "2e", 0.2615, 0.25, 0.4603], ["S", "2e", 0.472, 0.25, 0.7822]], "relaxed_in": "r²SCAN+rVV10", "starting_structure": "a calculated one from the Alexandria database"}, "ground_state": {"method": "r²SCAN+rVV10", "program": "dft", "energy_above_hull_meV_per_atom": 112, "magnetic_order": "none"}, "notes_on_the_results": {"notes": ["The free electrons' plasma energy is 2.53 eV (3.8 along b, 2.0 at 22° from c and 0.7 at 24° from a). The plasmon is given for light polarised in the direction in which the crystal conducts best. With the transitions between bands, the lowest plasmon lies at 0.73 eV, where that polarisation's ε₁ rises through zero and ε₂, with the free electrons' part, is 4.8. With such a loss a zero counts only if its width is under a fifth of its energy, and this one's width is 0.09 eV, which depends on the assumed damping.", "Up to 8 eV, the mean ε₂ of the transitions between bands has local peaks of 17 at 1.4 eV and 16 at 3.3 eV. For light polarised in the direction in which the crystal conducts best, the ε₂ of the transitions between bands is already over 1 at 0.3 eV, the lowest energy that is looked at, so no onset is given. It is over 1 at the plasmon, so no clear window, in which it would stay under 1, opens there.", "At 633 nm, by axis, ε is −0.18 + 11i along b, 11 + 3.4i at 36° from a and 13 + 16i at 34° from c. Depending on the polarisation, the reflectance runs from 31 to 45%, a contrast of 15 points by the unrounded values.", "Between 0.5 and 5 eV, a small sphere of it in water absorbs with its most prominent peak at 0.70 eV, where its cross-section for each volume is 5.3 μm² per μm³ and ε is −3.7 + 5.0i for the polarisation that absorbs most. By 5 eV that cross-section has risen further, to 57. The sphere's plasmon needs ε₁ near −3.5 and a small ε₂.", "From 0.3 eV, the lowest energy that is looked at, to 0.68 eV the crystal is hyperbolic: ε₁ is negative for one polarisation and positive for another, and in both larger in size than ε₂. The loss matters least at 0.45 eV, where ε is −52 + 17i along b and 8.3 + 1.7i at 21° from a. Its upper end is set by the negative ε₁, and just beyond it ε is −4.9 + 5.1i along b."]}, "run_times": {"this_property": ["r²SCAN+rVV10 single point with independent-particle optics (10 atoms, 224 k-points, 72 empty bands, k·p interpolation between the k-points): 33 min on 16 vCPUs (AMD EPYC)."]}}